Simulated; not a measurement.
{"formula": "Ca3Ga2P4", "space_group": "C2/c", "property": "self-trapping of a carrier as a small polaron", "of": {"carrier": "hole"}, "method": {"name": "r²SCAN supercell at one k-point, searched from several distortions in PBEsol, with the carrier's self-interaction avoided by taking its energy from an orbital of the distorted, neutral cell and its forces from a run with a twentieth of it", "program": "VASP 6.6.1, with our DFT code for the permittivities", "known_error": "In 34 cases in oxides and halides, of which only three were free holes, it agreed with measurement on whether a carrier traps itself."}, "notes": ["A starting distortion around a single atom was calculated for P, and for no other element.", "Only a few of the crystal's bonds and sites were distorted, so a trap elsewhere isn't ruled out.", "The remaining notes are on the crystal's structure and ground state.", "The gap in r²SCAN is typically 20 to 30% too narrow, by our tests."], "structure": {"cell": {"a": 12.619, "b": 9.851, "c": 6.454, "beta": 91.02}, "sites": [["Ca", "4e", 0, 0.1004, 0.25], ["Ca", "8f", 0.1215, 0.3728, 0.9759], ["Ga", "8f", 0.2026, 0.1213, 0.5918], ["P", "8f", 0.1141, 0.3279, 0.4785], ["P", "8f", 0.1539, 0.088, 0.9382]], "relaxed_in": "r²SCAN", "starting_structure": "a calculated one from the Materials Project"}, "values": {"trapping_energy_eV": 0.0}, "ground_state": {"method": "r²SCAN", "program": "our DFT code", "energy_above_hull_meV_per_atom": 0, "magnetic_order": "none"}, "notes_on_the_results": {"notes": ["The supercell has 54 atoms, and its images lie 9.9 Å apart. In that cell, at one mean-value k-point, away from Γ, VASP relaxed two starting distortions with PBEsol, in which none bound the hole, and then the likeliest of them with r²SCAN. In r²SCAN, at that k-point, the undistorted cell's highest filled orbital is 78% on P, 14% on Ga and 7% on Ca, counting only what lies within spheres about the atoms.", "No self-trapped hole was found. From the likeliest starting structure it spread too far to count as localised in both functionals, even when the forces that it exerts on the atoms were artificially increased. So the trapping energy is given as 0. A large polaron, wider than the cell, isn't ruled out."]}, "run_times": {"this_property": ["Our DFT code, r²SCAN single point (18 atoms, 24 k-points): 9 s on 4 vCPUs (AMD EPYC).", "Our DFT code, r²SCAN DFPT Γ-point phonons, permittivity and Born charges with their ground state (18 atoms, 72 k-points, further k-points of its own for the field's response): 3.2 min on 16 vCPUs (AMD EPYC).", "pydefect, finite-size charge corrections: 2 s on 4 vCPUs (Intel Xeon)."]}}